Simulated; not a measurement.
{"series": "Al(CH3)2ClI* → Al(CH3)2I* + Cl*, on the clean faces of conductors", "what_changes": "the face", "about": "These values are gathered from the members' own records, and the series may have further members that aren't given here. A pair of members is compared in the methods that have both. The methods disagree on it if two put it in opposite orders, each by more than any stated margin, and it's otherwise too close to tell if one is within that margin. Signs are counted likewise. A percentage is null where the mean size is within the margin. Agreement between methods doesn't show that they're right.", "quantities": [{"quantity": "the reaction's energy, in eV", "methods_and_checks": ["Plane-wave PAW DFT. rev-vdW-DF2 made the structures and vibrations, from starts that learned potentials proposed, and r²SCAN+rVV10, optB88-vdW and RPBE are single points on those structures. optB88-vdW is close kin to rev-vdW-DF2, so their agreement shows little, and RPBE has no dispersion, so it binds large fragments too weakly. A star marks what is adsorbed. Each fragment is alone in its cell on a clean face, where a film that grows is crowded and rough. Energies are electronic, with no zero-point energy unless they say so. Against 9 binding energies of H, O and small molecules on Ru, Rh and Ir, derived from measurements, the mean absolute error was 0.33 eV (29% of the mean size) in rev-vdW-DF2, 0.49 (43%) in r²SCAN+rVV10, 0.33 (29%) in optB88-vdW and 0.29 (25%) in RPBE. In rev-vdW-DF2, all of them were too strong. RPBE's error is mostly that of NH₃ and two alkanes, which it binds too weakly or not at all. In rev-vdW-DF2, 7 differences between them of over 0.2 eV (0.61 on average) were 25% off, and 100% had the right sign. So rev-vdW-DF2 missed our pass mark (0.2 eV and 25%, with differences under 50% off and 85% right in sign). Trends between faces are barely tested. No measured case had a halogen, a precursor or a large ligand, or was on Mo or a compound. In all 26 whole reactions that were checked against tabulated enthalpies (of metal halides, carbonyls and RuO₄), all four methods put the way from the gaseous precursor to the film too far uphill, by a mean 1.6 to 1.9 eV a molecule (47% to 57% of the mean size). Their spread doesn't show this error, and how it's shared among the steps is unknown."], "members": [{"member": "Al₃Sc(111)", "rev-vdW-DF2": -0.22, "r²SCAN+rVV10": -0.23, "optB88-vdW": -0.17, "RPBE": -0.09}, {"member": "Al₃Ta(110)", "rev-vdW-DF2": -0.2, "r²SCAN+rVV10": -0.3, "optB88-vdW": -0.06, "RPBE": 0.02}, {"member": "Al₃Ti(110)", "rev-vdW-DF2": -0.01, "r²SCAN+rVV10": -0.04, "optB88-vdW": 0.12, "RPBE": 0.2}, {"member": "D0₂₃-ZrAl₃(110)", "rev-vdW-DF2": -0.33, "r²SCAN+rVV10": -0.39, "optB88-vdW": -0.17, "RPBE": -0.07}, {"member": "η₂-CuAl(001)", "rev-vdW-DF2": -0.24, "r²SCAN+rVV10": -0.28, "optB88-vdW": -0.19, "RPBE": -0.11}, {"member": "θ-CuAl₂(001)", "rev-vdW-DF2": -0.02, "r²SCAN+rVV10": -0.01, "optB88-vdW": 0.01, "RPBE": 0.03}, {"member": "θ-CuAl₂(101)", "rev-vdW-DF2": -0.22, "r²SCAN+rVV10": -0.36, "optB88-vdW": -0.16, "RPBE": -0.09}]}, {"quantity": "the barrier, as the rise from the reactants to the highest of them, the top and the products, in eV"}]}